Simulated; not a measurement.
{"formula": "Hg2ZnS3", "space_group": "Cmc2_1", "property": "lattice thermal conductivity", "of": {"temperature_K": 300}, "method": {"name": "the phonons' Boltzmann equation with three-phonon, four-phonon and isotope scattering, and wave-like tunnelling between branches, on forces from r²SCAN", "program": "The DFT code, phono3py 4.13 and FourPhonon 1.3, with our own scripts for the force constants", "known_error": "In our test of r²SCAN near 300 K on 7 crystals with such strongly damped phonons, it was typically a factor of 1.4 from the measured value, and mostly too low."}, "notes": ["Hg and Zn are ordered here on sites with like surroundings, over which a real sample may mix them at random. The conductivity is the ordered model's. Scattering by disorder is left out, so the disordered alloy's may be several times lower, above all where it mixes unlike masses.", "The conductivity is a mean over directions, for the perfect lattice as it is at 0 K, whether or not that survives to this temperature.", "The force constants were fitted to the forces in 118 randomly displaced supercells, with Born charges found by perturbation theory with r²SCAN.", "The strongest bonds set the cubic forces' share, which says little of a loosely held atom.", "The carriers' medians are weighted by the heat that each mode carries, and that of the free path needn't be the product of the other two. These medians follow whichever modes still carry the heat, so more scattering can raise them.", "Branches are counted from the lowest at each wavevector.", "The phonons' mesh has 810 wavevectors, and a listed mode's share of the heat is that of all its equivalent wavevectors together. The modes nearest Γ also stand for the longer waves that the mesh misses, so their shares, and those of the lowest frequencies, depend on the mesh. The four-phonon rates are sampled at random, so the lifetime and share of a mode that is scattered mostly that way can be far off.", "Tunnelling between branches is in the conductivity, and is left out of the shares of the heat and of the medians.", "The grains' walls are taken to scatter every phonon. The values by axis within one grain have the bulk crystal's tunnelling.", "Wavevectors q are in the reciprocal axes of the conventional cell.", "The values leave out spin–orbit coupling."], "caution": "Some of these results are doubtful; see the notes after them.", "values": {"conductivity_W_per_m_K": 0.76, "conductivity_by_axis_W_per_m_K": {"a": 0.62, "b": 0.67, "c": 0.99}, "isotopically_pure_conductivity_W_per_m_K": 0.76, "conductivity_in_100_nm_grains_W_per_m_K": 0.55, "conductivity_by_axis_within_one_100_nm_grain_W_per_m_K": {"a": 0.43, "b": 0.49, "c": 0.74}, "frequency_below_which_heat_is_carried_in_100_nm_grains_cm-1": {"50%": 29, "90%": 113}, "percent_of_heat_by_the_lowest_three_branches_in_100_nm_grains": 48, "lattice_thermal_diffusivity_mm2_per_s": 0.47, "isochoric_heat_capacity_MJ_per_m3_K": 1.63, "heat_carriers": {"median_free_path_nm": 25, "median_speed_km_per_s": 1.4, "median_lifetime_ps": 16, "percent_of_heat_capacity_that_carries_half_the_heat": 0.33}, "frequency_below_which_heat_is_carried_cm-1": {"50%": 19, "90%": 101}, "percent_of_heat_by_frequency_cm-1": {"0 to 20": 51, "20 to 40": 19, "40 to 60": 5, "60 to 80": 4, "80 to 100": 10, "100 to 120": 4, "120 to 140": 2, "over 140": 5}, "percent_of_heat_by_branch": {"1": 27, "2": 29, "3": 7, "4": 2, "5": 1, "6": 2, "7 to 36": 32}, "modes_that_carry_the_most_heat": [{"branch": 2, "at": "q = (0, 1/9, 1/9)", "equivalent_wavevectors": 4, "frequency_cm-1": 14, "speed_km_per_s": 2.2, "lifetime_ps": 49, "percent_of_heat": 4.2}, {"branch": 2, "at": "q = (0, 0, 1/9)", "equivalent_wavevectors": 2, "frequency_cm-1": 9, "speed_km_per_s": 1.5, "lifetime_ps": 160, "percent_of_heat": 3.7}, {"branch": 2, "at": "q = (1/5, 0, 0)", "equivalent_wavevectors": 2, "frequency_cm-1": 9, "speed_km_per_s": 1.6, "lifetime_ps": 140, "percent_of_heat": 3.6}, {"branch": 1, "at": "q = (0, 1/9, 0)", "equivalent_wavevectors": 2, "frequency_cm-1": 8, "speed_km_per_s": 1.5, "lifetime_ps": 160, "percent_of_heat": 3.6}, {"branch": 1, "at": "q = (1/5, 0, 0)", "equivalent_wavevectors": 2, "frequency_cm-1": 9, "speed_km_per_s": 1.6, "lifetime_ps": 120, "percent_of_heat": 3.2}, {"branch": 1, "at": "q = (0, 0, 1/9)", "equivalent_wavevectors": 2, "frequency_cm-1": 8, "speed_km_per_s": 1.4, "lifetime_ps": 140, "percent_of_heat": 3.0}, {"branch": 2, "at": "q = (1/5, 1/9, 1/9)", "equivalent_wavevectors": 8, "frequency_cm-1": 16, "speed_km_per_s": 1.6, "lifetime_ps": 34, "percent_of_heat": 2.9}, {"branch": 2, "at": "q = (1/5, 0, 1/9)", "equivalent_wavevectors": 4, "frequency_cm-1": 15, "speed_km_per_s": 2.1, "lifetime_ps": 33, "percent_of_heat": 2.7}], "heat_capacity_weighted_anharmonic_linewidth_percent_of_frequency": 4.7, "cubic_forces_at_classical_thermal_displacements_percent_of_harmonic": 25, "four_phonon_percent_of_heat_carrying_phonons_scattering": 33, "tunnelling_percent_of_conductivity": 15}, "structure": {"cell": {"a": 12.163, "b": 7.035, "c": 6.626}, "sites": [["Hg", "8b", 0.1621, 0.1712, 0], ["Zn", "4a", 0, 0.3397, 0.4985], ["S", "4a", 0, 0.3579, 0.8524], ["S", "8b", 0.1558, 0.1774, 0.3876]], "relaxed_in": "r²SCAN", "starting_structure": "a calculated one from the Alexandria database"}, "ground_state": {"method": "r²SCAN", "program": "dft", "energy_above_hull_meV_per_atom": 27, "magnetic_order": "none"}, "notes_on_the_results": {"notes": ["The conductivity would be 84% higher without four-phonon scattering, and unchanged in the relaxation-time approximation. The rise without four-phonon scattering is more than those collisions' share suggests, partly since it rests on modes with little other scattering, which are sampled coarsely.", "Our own correction for the longest sound waves, which phono3py's mesh samples poorly, gives 15% of the conductivity.", "Tunnelling isn't calculated again for the mean values without four-phonon scattering, with one isotope of each element and in grains, but is held at 0.12 W/(m K).", "By the fitted force constants, the lowest optical mode at Γ is 26 cm⁻¹, moving the atoms mostly along a, with 91% of its kinetic energy on Hg; and the lowest mode of the waves that double the cell, at q = (0, 0, 1/2), is 21 cm⁻¹, with 93% of its kinetic energy on Hg. Under 40 cm⁻¹ the fit can be off by tens of cm⁻¹, and can hide a weak instability.", "At 300 K its phonons are strongly damped. Heat then also shifts their frequencies, which is left out, and can change the value by a third or more.", "A separate calculation of its harmonic spectrum, by frozen waves, found no imaginary mode at its own wavevectors.", "The remaining notes are on the crystal's structure and ground state.", "Without spin–orbit coupling, a narrow gap in r²SCAN of a compound of Sb, Te, Hg or Tl can be too wide as well as too narrow."]}, "run_times": {"this_property": ["Drawing of randomly displaced supercells: 2 s on 4 vCPUs (AMD EPYC).", "r²SCAN single point, 108 runs: from 8 s (36 atoms, 9 k-points) to 41 s (60 atoms, 2×2×2 k-mesh) on 16 vCPUs, summing to 31 min.", "r²SCAN single point, 14 runs (36 atoms, 2×2×2 k-mesh): 21 to 30 s each on 4 vCPUs (AMD EPYC), summing to 6.0 min.", "r²SCAN DFPT permittivity and Born charges with their ground state (12 atoms, 126 k-points, further k-points of its own for the field's response): 79 s on 16 vCPUs (AMD EPYC).", "phono3py and FourPhonon, phonon Boltzmann transport with three-phonon scattering and randomly sampled four-phonon processes, after a fit of force constants to given forces (12 atoms, 810 three-phonon q-points): 3.2 min on 16 vCPUs (AMD EPYC).", "Together these used 9.9 vCPU-hours."]}}